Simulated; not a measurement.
{"formula": "HfSiO4", "space_group": "I4_1/amd", "property": "point defect", "of": {"defect": "Ta on Si's site"}, "method": {"name": "HSE06 supercell at one k-point, with the atoms relaxed from where r²SCAN left them after a search in PBEsol, and corrected for its size, with r²SCAN's changes of energy in a larger supercell of 252 atoms", "program": "VASP 6.6.1, with our DFT code for the band gap and the permittivities, and pydefect 0.10.1 for the correction", "known_error": "Twenty donors' levels were 0.13 eV from measured ones on average, but the eight deeper than 0.1 eV were 0.3 off and the worst 1.2; those tests had no larger supercell and no relaxation in the hybrid. This method failed a later check on impurities of many sorts, though it would have passed without the cases in Ge. It missed 11 of 52 measured levels, and we allowed at most a fifth. With each missed one put at a band edge, it was off by 17% of the gap on average, and a guess of mid-gap by 24%. That leaves out 54 more, which it hadn't settled or hadn't been run for. Of the 33 in hosts other than Ge it missed 2, and was off by 9%, against that guess's 24%."}, "notes": ["Where Ta has a partly filled d or f shell, its levels are less sure, since its starting structures and spins come from semilocal functionals, and a hybrid too can misplace such a shell.", "Each charge's spin was chosen at a k-point that splits degenerate levels, and in PBEsol unless another came close there, so a higher one may be the true one. Only the nearest neighbours are listed, so longer bonds may be left out.", "Spin–orbit coupling is left out, though it is strong in the 5d shell of Ta, so any level or spin that involves that shell is less sure.", "The remaining notes are on the crystal's structure and ground state.", "The gap in r²SCAN is typically 20 to 30% too narrow, by our tests."], "caution": "Some of these results are doubtful; see the notes after them.", "values": {"host_band_gap_eV": 7.23, "stable_charges": null, "transition_levels": [{"charges": "+1/0", "above_valence_band_eV": 5.18, "below_conduction_band_eV": 2.05}, {"charges": "0/-2", "above_valence_band_eV": null, "below_conduction_band_eV": null}, {"charges": "-2/-3", "above_valence_band_eV": 6.81, "below_conduction_band_eV": 0.42}], "capture_of_a_carrier": {"charge_before": 0, "captures": "hole", "zero_phonon_line_eV": 5.18, "relaxation_energy_eV": 1.27, "mean_phonon_energy_meV": 71, "huang_rhys_factor": 17.9, "classical_barrier_to_nonradiative_capture_eV": 3.01, "emission_peak_if_radiative_eV": 3.91, "emission_width_at_300_K_eV": 0.75}}, "structure": {"origin_choice": 2, "cell": {"a": 6.582, "c": 5.971}, "sites": [["Hf", "4a", 0, 0.75, 0.125], ["Si", "4b", 0, 0.25, 0.375], ["O", "16h", 0, 0.0654, 0.1949]], "relaxed_in": "r²SCAN", "starting_structure": "a measured one from the Crystallography Open Database"}, "ground_state": {"method": "r²SCAN", "program": "our DFT code", "energy_above_hull_meV_per_atom": 0, "magnetic_order": "none"}, "notes_on_the_results": {"notes": ["Charges from +1 to −3 were calculated, in a supercell of 96 atoms whose images lie 11.1 Å apart. There, at one mean-value k-point, away from Γ, VASP relaxed 18 defect structures with PBEsol, and then, with r²SCAN, the best at each charge that the defect held. A relaxation stops, often at its first step in the second functional, once it is predicted to gain under 4 meV more in the first or 8 meV in the second, and that gain is counted. One that runs out of steps may have up to 50 meV left. The size correction (after Kumagai and Oba) uses a static permittivity of 11.6.", "VASP then relaxed the perfect cell and five of the defect's structures in HSE06, on the same lattice. The perfect cell's atoms moved by up to 0.01 Å, which gained 0.01 eV, and the defect's structures were given the same moves beforehand. The valence-band top is the perfect cell's highest level, moved by r²SCAN's step from its k-point to the true top. The gap of 7.23 eV is HSE06's by our DFT code on r²SCAN's structure, less the 0.01 eV by which relaxing narrowed it at the cell's k-point. These values leave out spin–orbit coupling, which hardly changes the ground state's gap.", "At a charge of −1 it was run only without spin, between two states that have spin. So a lower state there may have been missed, and the level that skips it isn't settled.", "With r²SCAN, VASP also relaxed the states that are stable or nearly so in a larger supercell, of 252 atoms whose images lie 14.5 Å apart, and corrected them likewise. That changed their energies by −0.07 eV at +1, −0.04 eV at 0, −0.03 eV at −1, −0.06 eV at −2 and −0.04 eV at −3. HSE06 wasn't run in that cell, and its energies at those charges are given the same changes.", "As the Fermi level rises through the gap, the defect's charge seems to go from +1 to 0, then −2, then −3. (+1/0) lies 5.18 eV above the valence-band top and 2.05 eV below the conduction-band bottom. (0/−2) isn't settled, and came out 6.28 eV above the valence-band top and 0.96 eV below the conduction-band bottom. It takes more than one electron at once, but there the charge −1 lies 0.03 eV higher, so near that a negative U isn't shown. (−2/−3) lies 6.81 eV above the valence-band top and 0.42 eV below the conduction-band bottom.", "Counting from the valence-band top, the study from r²SCAN's energies, in HSE06's gap of 7.24 eV on r²SCAN's structure, has (+1/0) at 5.18 eV; (0/−2) at 6.25 eV; (−2/−3) at 6.75 eV.", "At a charge of +1, it has 4 O at 1.81 Å, where Si had 4 O at 1.62 Å. At a charge of 0, with one unpaired electron and 85% of the atoms' spin on one Ta, it has 4 O at 1.86 Å, where Si had 4 O at 1.62 Å. At a charge of −2, with one unpaired electron and 82% of the atoms' spin on one Ta, it has 4 O at 1.90 to 2.10 Å, where Si had 4 O at 1.62 Å, and lies 0.5 Å off the site. At a charge of −3, with two unpaired electrons and 71% of the atoms' spin on one Ta, it has 4 O at 1.93 to 2.23 Å, where Si had 4 O at 1.62 Å, and lies 0.7 Å off the site, and 2 O atoms have moved 0.7 Å away from the defect's site.", "The defect's own relaxation in HSE06 gained 0.01 eV at +1, 0.01 eV at 0, 0.01 eV at −1, 0.01 eV at −2 and 0.01 eV at −3.", "At a charge of 0 the defect can capture a hole from the valence-band top, which frees 5.18 eV. The atoms then move, by 2.5 amu^½ Å in mass-weighted distance, and give 1.27 eV to phonons, so the emission peaks at 3.91 eV. Of that relaxation, 0.38 eV is the correction for the cell's size, mostly for the ions' polarisation beyond it. The motion and its forces are only those within the cell. By the forces that set off that motion, the phonons' mean energy is 71 meV, and so the Huang–Rhys factor is 18. That makes the band 0.71 eV wide at half its height in the cold, and 0.75 eV at 300 K. The two states' parabolas cross 3.0 eV up, which is the classical barrier to capture without light. Any error in HSE06's gap passes into these energies. Stiff modes rule the phonons' mean energy, so the Huang–Rhys factor is a lower bound. This isn't the light of a transition within Ta's own d or f shells, which wasn't calculated. In our one test, HSE06 put the emission of C in GaN 0.6 eV too low.", "In r²SCAN another spin lay about as low at a charge of −3. The hybrid may not have been run with that spin, so such a charge may be more stable than it seems here.", "In the study in r²SCAN, the last electron at a charge of −3 is bound hardly more deeply, if at all, than one that traps itself in the perfect crystal, which gains 0.55 eV with its self-interaction avoided. So it may belong or pass to the host, and that charge may not be stable. HSE06 often makes so wide a gap too narrow, by a few tenths of an eV or, in the widest, by over 2 eV, so levels may lie further from one edge or both than is given, and one just inside the true gap may be missed.", "This defect has no settled list of stable charges in HSE06 or DD-RSH-CAM, so the functionals aren't compared on those, or on whether it has donor or acceptor levels. Of the levels that can be compared, (−2/−3) differs most: r²SCAN, HSE06 and DD-RSH-CAM put it 93%, 94% and 88% of the way up their gaps, and differ by 6% of the gap. Levels that aren't settled in HSE06 or DD-RSH-CAM are left out of this comparison, and the functionals may differ more on those. These results aren't independent: each hybrid starts from r²SCAN's structures and spins and tries no other charge, and r²SCAN takes HSE06's band edges."]}, "run_times": {"this_property": ["Our DFT code, r²SCAN single point (12 atoms, 4×4×4 k-mesh): 4 s on 4 vCPUs (AMD EPYC 9R45).", "Our DFT code, HSE06 single point with band energies (12 atoms, 45 k-points, bands at 6 k-points): 41 s on 16 vCPUs (AMD EPYC).", "Our DFT code, r²SCAN single point with band energies (12 atoms, 192 k-points, bands at 4 k-points): 10 s on 4 vCPUs (AMD EPYC).", "Our DFT code, r²SCAN DFPT Γ-point phonons, permittivity and Born charges with their ground state (12 atoms, 4×4×4 k-mesh, further k-points of its own for the field's response): 31 s on 4 vCPUs (AMD EPYC 9R45).", "pydefect, finite-size charge corrections, 30 runs: 2 to 4 s each on 4 vCPUs, summing to 70 s.", "Its runs, timed or not, include those on the perfect crystal, and the semilocal search for the defect's structures."]}}